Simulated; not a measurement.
{"formula": "Ce2Ni5B4", "space_group": "C2/m", "property": "electric field gradients and quadrupole couplings", "method": {"name": "r²SCAN", "program": "our DFT code", "known_error": "In our tests on 74 crystals, none a known magnet or with a U, 83 quadrupole couplings lay typically 10% from the measured ones, but small ones can be far off, and in four salts with nearly degenerate d orbitals Fe's Mössbauer splittings were mostly 1.6 to 3 times too large."}, "notes": ["The gradients are for atoms at rest. Vzz is the tensor's principal value of largest size. A coupling is the size of eQVzz/h, for the isotope's tabulated quadrupole moment Q (Stone, IAEA, INDC(NDS)-0833, 2021). A site's number counts its element's sites in the structure's order.", "Spin–orbit coupling is left out, which can move the gradients at and beside Ce. In our tests it moved some heavy elements' by next to nothing, and Bi's in Bi₂Se₃ by over half.", "The gradients are those of the magnetic state, whose order, uneven filling of the orbitals or slight distortion can give a site a gradient or an asymmetry that the structure's symmetry forbids. Where it makes a site's atoms differ, the largest is given. An NQR line leaves out the hyperfine field of that order, which would split it.", "The remaining notes are on the crystal's structure and ground state.", "r²SCAN leaves the 4f electron of trivalent Ce at the Fermi level, which can make an insulator a metal. A partly filled 4f shell has several states in r²SCAN, and a calculation can end in one that is up to 0.1 eV per atom above the lowest.", "r²SCAN can give a metal moments that are too large, or that the real one lacks, and can choose the wrong order."], "caution": "Some of these results are doubtful; see the notes after them.", "values": {"sites": {"Ce": {"Vzz_1e21_V_per_m2": null}, "Ni1": {"Vzz_1e21_V_per_m2": -3.96, "asymmetry": 0.5, "isotope": "61Ni", "quadrupole_coupling_size_MHz": 15.5, "highest_NQR_line_MHz": 8.08}, "Ni2": {"Vzz_1e21_V_per_m2": -2.77, "asymmetry": 0.58, "isotope": "61Ni", "quadrupole_coupling_size_MHz": 10.8, "highest_NQR_line_MHz": 5.72}, "B1": {"Vzz_1e21_V_per_m2": -0.93, "asymmetry": 0.45, "Vzz_axis": "along a (towards a neighbouring B)", "isotope": "11B", "quadrupole_coupling_size_MHz": 0.912, "highest_NQR_line_MHz": 0.471}, "B2": {"Vzz_1e21_V_per_m2": -0.84, "asymmetry": 0.25, "Vzz_axis": "at 13° to its shortest bond (to B)", "isotope": "11B", "quadrupole_coupling_size_MHz": 0.821, "highest_NQR_line_MHz": 0.415}}}, "structure": {"cell": {"a": 9.653, "b": 5.097, "c": 6.603, "beta": 124.32}, "sites": [["Ce", "4i", 0.268, 0, 0.8472], ["Ni", "2a", 0, 0, 0], ["Ni", "8j", 0.0789, 0.2552, 0.374], ["B", "4i", 0.2217, 0, 0.334], ["B", "4i", 0.4037, 0, 0.3571]], "relaxed_in": "r²SCAN", "starting_structure": "a calculated one from the Materials Project"}, "ground_state": {"method": "r²SCAN", "program": "our DFT code", "energy_above_hull_meV_per_atom": 14, "magnetic_order": "antiferromagnetic"}, "notes_on_the_results": {"notes": ["In 10²¹ V/m², Vzz comes out as −6.84 (asymmetry 0.40) at Ce. That isn't given as a value, since the f shell may be partly filled, and this calculation can't be relied on for which of its orbitals are filled.", "By Löwdin's projections, B1's p orbital along the axis of Vzz holds 1.01 electrons, and the two across it 0.91 each on average; B2's p orbital along the axis of Vzz holds 0.95 electrons, and the two across it 0.92 each on average. These counts move charge from anions to cations, so they compare only between sites with like neighbours, and to about 0.03 electron. In our tests an imbalance of under 0.2 electron followed the gradient poorly.", "The gradient at Ni1 and Ni2 is less sure than the known error says. In our repeats of gradients over 0.3 × 10²¹ V/m² that passed our other checks, our DFT code's and VASP's sizes differed by over a quarter at 17 of 48 sites of Ni and 12 of 44 of Ir, against 4% of all others.", "At Ni1 and Ni2, a coarser mesh of k-points may change the gradient by up to a quarter, or by 0.04 × 10²¹ V/m² where it is small."]}, "run_times": {"this_property": ["Our DFT code, r²SCAN single point with electric field gradients, 2 runs (22 atoms, spin-polarised): 3.3 min (336 k-points) and 5.8 min (720 k-points) on 16 vCPUs (AMD EPYC).", "Our DFT code, r²SCAN single point (22 atoms, 336 k-points, spin-polarised): 3.6 min on 16 vCPUs (AMD EPYC).", "Together these used 3.4 vCPU-hours."]}}